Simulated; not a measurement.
{"formula": "ScMnSb2", "space_group": "P4/nmm", "property": "orbital make-up of the electronic states", "method": {"name": "r²SCAN, with Löwdin's projections of the states", "program": "our DFT code", "known_error": "In our tests on 61 crystals, our DFT code and VASP agreed within 0.05 eV on a centre and 1 point on a share nine times in ten, but another choice of orbitals often changes a share by 10 to 60% of itself, and typically moves a centre by 0.1 eV, or by 0.3 for an early metal's d and 0.7 for a metal's p."}, "notes": ["Our DFT code projects the states on free atoms' orbitals, made orthogonal by Löwdin's method, and our own script averages over energy, so counts and shares are approximate.", "A shell's centre is the mean energy of the middle 80% of its filled states, over all its element's atoms, and its marks are the means around their 10% and 90% points. Its count includes its share of the bonds, so a formally empty shell has one too.", "Energies are from the Fermi level, and states are counted down to −12 eV, or −17 for Sc 3d, Sb 5s and Sb 5p. A shell may have gaps between its marks, so its centre is a mean and needn't be a level. Weight in a distant band can pull a mark far out, and the centre too.", "Densities of states are of both spins, and are converged to about 5%, except beside narrow peaks and in dips. Those at the Fermi level are averaged over about 0.1 eV, so beside a steep edge they take in its tail.", "The rest of the states lies in shells that aren't named, such as most elements' outer s, or in no orbital, as between the atoms. Most metals' empty p shells aren't projected on, so their neighbours' counts and shares take in part of that weight.", "The d shell of Sc is wide enough to take in part of the neighbours' states, so its weight in the filled states and at the Fermi level can be too high.", "These states are calculated without spin–orbit coupling, which would split Sb 5p.", "The remaining notes are on the crystal's structure and ground state.", "r²SCAN can give a metal moments that are too large, or that the real one lacks, and can choose the wrong order."], "caution": "The crystal's structure or ground state is in some doubt; see the notes after the results.", "structure": {"origin_choice": 2, "cell": {"a": 4.19, "c": 10.203}, "sites": [["Sc", "2c", 0.25, 0.25, 0.2742], ["Mn", "2a", 0.75, 0.25, 0], ["Sb", "2b", 0.75, 0.25, 0.5], ["Sb", "2c", 0.25, 0.25, 0.8181]], "relaxed_in": "r²SCAN", "starting_structure": "a calculated one from the Alexandria database"}, "values": {"filled_shells": {"Sc 3d": {"electrons_per_atom": 1.9, "centre_eV": -2.18, "lower_mark_eV": -6.5, "upper_mark_eV": -0.6}, "Mn 3d": {"electrons_per_atom": 5.6, "centre_eV": -3.47, "lower_mark_eV": -4.7, "upper_mark_eV": -1.5}, "Sb 5s": {"electrons_per_atom": 1.7, "centre_eV": -9.83, "lower_mark_eV": -11.9, "upper_mark_eV": -4.8}, "Sb 5p": {"electrons_per_atom": 3.8, "centre_eV": -3.46, "lower_mark_eV": -6.6, "upper_mark_eV": -1.2}}, "states_at_the_fermi_level_per_eV_per_atom": 0.24, "mean_states_per_eV_per_atom_in_ranges_from_the_fermi_level": {"−1.5 to 0 eV": 0.44, "−0.3 to 0 eV": 0.21, "0 to 0.3 eV": 0.34, "0 to 1.5 eV": 0.72}, "shares_at_the_fermi_level_percent": {"Mn 3d": 36, "Sb 5p": 29, "Sc 3d": 24, "Sb 5s": 5, "the rest": 7}, "states_at_the_fermi_level_per_eV_per_atom_of_its_element": {"Sc 3d": 0.24, "Mn 3d": 0.35, "Sb 5s": 0.022, "Sb 5p": 0.14}}, "ground_state": {"method": "r²SCAN", "program": "our DFT code", "energy_above_hull_meV_per_atom": 119, "magnetic_order": "antiferromagnetic", "kind_of_order_is_decided_in_this_method": false}, "notes_on_the_results": {"notes": ["Within 1.5 eV of the Fermi level the density of states, per eV and atom and averaged over about 0.1 eV, is highest (1.34) at the upper end of that range. Within 1.5 eV of the Fermi level it is lowest (0.19) at −0.15 eV.", "The remaining notes are on the crystal's structure and ground state.", "The magnetic order is undecided, since the lowest states are too close to rank with confidence."]}, "run_times": {"this_property": ["Our DFT code, r²SCAN single point with density of states (16 atoms, 243 k-points, 1,024-point k-mesh for the density of states, spin-polarised): 34 s on 16 vCPUs (AMD EPYC)."]}}